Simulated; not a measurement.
{"formula": "Zr2FePd9", "space_group": "P4/mmm", "property": "magnetic ground state among collinear orders", "method": {"name": "r²SCAN", "program": "dft", "known_error": "On metals of V to Ni other than oxides and halides in our tests, it told rightly whether a magnet has a net moment or is an antiferromagnet in 82 of 96, made strong magnets' net moments 14% too large on average, and gave moments to 13 of 22 that have no magnetic order. Its competing phases and elements may have used any of our builds. Put on one zero, their energies agreed within 0.13 meV per atom in nine of ten, but about one magnetic run in fifty ended in another state."}, "notes": ["The moments are spins alone, and a site's is that within a sphere whose radius is about 0.4 of its atom's shortest bond.", "A label such as Pd4 counts that element's sites, in the structure's order.", "Plain r²SCAN's moments in the antiferromagnetic metals that we tested were about right where the measured ones are large, but 1 to 2 μB too high where those are about 2 μB or less. Plain r²SCAN also gives moments, small or large, to many metals that have no magnetic order."], "caution": "Some of these results are doubtful; see the notes after them.", "structure": {"cell": {"a": 3.965, "c": 11.816}, "sites": [["Zr", "2g", 0, 0, 0.3265], ["Fe", "1a", 0, 0, 0], ["Pd", "1c", 0.5, 0.5, 0], ["Pd", "2e", 0, 0.5, 0.5], ["Pd", "2h", 0.5, 0.5, 0.3312], ["Pd", "4i", 0, 0.5, 0.1613]], "relaxed_in": "r²SCAN", "starting_structure": "a calculated one from the Alexandria database"}, "values": {"magnetic_order": "antiferromagnetic", "kind_of_order_is_decided_in_this_method": true, "net_moment_μB_per_formula_unit": 0.0, "site_moments_μB": {"Fe": [3.66, -3.66], "Pd4": [0.06, -0.06, 0.0]}, "list_of_orders": [{"order": "the ground state's order (spins opposed in half of the Fe–Fe pairs at 3.97 Å and all at 11.80 Å)", "energy_meV_per_magnetic_atom": -33}, {"order": "spins opposed in half of the Fe–Fe pairs at 3.97 Å and none at 11.80 Å", "energy_meV_per_magnetic_atom": -30}, {"order": "spins opposed in none of the Fe–Fe pairs at 3.97 Å and all at 11.80 Å", "energy_meV_per_magnetic_atom": -11.4}, {"order": "parallel spins", "energy_meV_per_magnetic_atom": 0}, {"order": "spins opposed in all of the Fe–Fe pairs at 3.97 Å and all at 11.80 Å", "energy_meV_per_magnetic_atom": 12.4}]}, "ground_state": {"method": "r²SCAN", "program": "dft", "energy_above_hull_meV_per_atom": 0}, "notes_on_the_results": {"notes": ["By their coarse meshes of k-points, the list's energies can be several meV off.", "Spins are opposed in half of the Fe–Fe pairs at 3.96 Å and in all at 5.61 Å. The spins form alternating (101) layers, 3.8 Å apart.", "This is the lowest state found from seven collinear starts. The list's distances and energies, per Fe, are from rougher runs with fewer k-points, on the structure relaxed from parallel spins. With the two compared states relaxed and with the full k-points, this state lies 35 meV per Fe below parallel spins. The list leaves out further states, from +16.7 up."]}}